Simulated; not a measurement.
{"formula": "MgHg(SeO4)2", "space_group": "C2/m", "property": "effective masses", "method": {"name": "r²SCAN without spin–orbit coupling or phonons, as the bare bands' conductivity masses, averaged over each edge's carriers at 300 K", "program": "The DFT code and BoltzTraP2 26.3.1", "known_error": "We have no test on bands as narrow as its holes', whose masses depend strongly on the functional, and whose real carriers often hop as small polarons, while in our tests the electrons' masses of 12 semiconductors were 8% off HSE06's."}, "notes": ["A carrier's mass is the harmonic mean over directions.", "The distance to the next band is the least at one k-point, among the states within 0.1 eV of the edge.", "Spin–orbit coupling on its heavy atoms can change the masses markedly.", "Coordinates of k are in the reciprocal axes of the conventional cell.", "The remaining notes are on the crystal's structure and ground state.", "The gap in r²SCAN is typically 20 to 30% too narrow, by our tests."], "structure": {"cell": {"a": 8.435, "b": 5.574, "c": 7.166, "beta": 94.19}, "sites": [["Mg", "2a", 0, 0, 0], ["Hg", "2c", 0, 0, 0.5], ["Se", "4i", 0.3462, 0, 0.7758], ["O", "4i", 0.2305, 0, 0.9459], ["O", "4i", 0.2533, 0, 0.5631], ["O", "8j", 0.0391, 0.2594, 0.2128]], "relaxed_in": "r²SCAN", "starting_structure": "a calculated one from the Alexandria database"}, "values": {"electron_mass_mₑ": 0.49, "electron_masses_by_direction_mₑ": {"at 18° from [101]": 0.44, "along b": 0.47, "at 20° from c": 0.6}, "electron_density_of_states_mass_mₑ": 0.49, "effective_density_of_conduction_states_at_300_K_per_cm3": 8.5e+18, "conduction_bottom_at": "Γ", "distance_to_the_next_conduction_band_eV": 2.51, "hole_mass_mₑ": 3.1, "hole_masses_by_direction_mₑ": {"along c": 2.5, "along b": 2.6, "normal to the bc plane": 6.0}, "hole_density_of_states_mass_mₑ": 7.3, "effective_density_of_valence_states_at_300_K_per_cm3": 4.9e+20, "valence_top_at": "near k = (0.04, 0.68, −0.5)", "distance_to_the_next_valence_band_eV": 0.11}, "ground_state": {"method": "r²SCAN", "program": "dft", "energy_above_hull_meV_per_atom": 0, "magnetic_order": "none"}, "run_times": {"this_property": ["r²SCAN single point with band energies, 2 runs (12 atoms, 64 k-points): 7 s (bands at 1 k-point) and 18 s (bands at 93 k-points) on 4 vCPUs (AMD EPYC).", "r²SCAN single point with band energies, 4 runs (12 atoms, 64 k-points): from 7 s to 14 s (both of those: bands at 320 k-points) on 16 vCPUs, summing to 40 s.", "BoltzTraP2, band interpolation and Boltzmann transport (12 atoms, 4 bands, 603 irreducible k-points): 7 s on 4 vCPUs (Intel Xeon).", "Together these used 13 vCPU-minutes."]}}